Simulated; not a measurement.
{"what": "The passage of one Li atom through graphene with no defect, at 6% biaxial tension.", "series": ["Metals through graphene with no defect, at 6% biaxial tension (the metal changes)", "Li through graphene with no defect, under biaxial tension (the strain changes)"], "method": "Plane-wave PAW DFT in our DFT code, with a smooth cutoff about 390 eV, Gaussian smearing of 0.05 eV, a dipole correction and a search for lower electronic states at each minimum and top. Structures, and every value that names no other method, are from r²SCAN+rVV10 on a shifted 2×2 k-mesh, at its own lattice constant. The values of HSE06+rVV10, rev-vdW-DF2, RPBE are single points at those structures, and not their own minima or saddles. HSE06's rVV10 has our DFT code's own fitted damping. RPBE has no dispersion. Each value under energies includes the change that r²SCAN+rVV10 gave on a shifted 4×4 k-mesh. The periodic cell is neutral, with one guest, and the sheet free-standing, with no substrate, metal film or field. Energies are static, with no zero-point or thermal terms, and with collinear spin and no spin–orbit coupling.", "search": "The learned potential PET-MAD-S 1.6 proposed the structures: it dropped the atom on up to ten spots of each face (or of one, where they're alike) and put it at 16 random places in the sheet, all within 2.3 Å of the cell's middle, and relaxed 5 ways through, of which 1 had its minima relaxed in DFT. The minima and tops given here were then relaxed in r²SCAN+rVV10, with every atom free and the cell fixed, the tops by a climbing elastic band. The atom was also dropped on any of the usual sites that those lacked in r²SCAN+rVV10 itself. The path is the lowest over all those hops, which may be joined through copies by symmetry. Hops that looked far lower than the highest weren't climbed. No path was tried on which the atom stays behind in place of one of the sheet's, so a lower route may exist.", "lab_check": "The barriers are unchecked, as we found no measured one for a metal's passage through a known opening. Against related measurements, mostly on supported sheets or bulk crystals, r²SCAN+rVV10 missed two of our marks. Taking a top under the free atom's energy plus 0.3 eV as passable, it gave 4 of 5 reported outcomes (3 of them inferred with DFT's help), but not the only one that was blocked, Au at bilayer silica. For K on graphene it gave a binding 46% (0.46 eV) stronger, and a height just over 7% lower, than those on graphite, against marks of 25% and 7%. It met our marks on 6 bond lengths in graphene's holes (1.2% off on average; 4 are EXAFS fits of N-doped carbon powders) and on adatoms' sites and magnetism (5 of 6 right, but not Co's site).", "known_errors": "The search can miss a lower path or minimum. A second one, with other random starts and twice the effort, moved 5 of 58 random cases' barriers by over 0.1 eV: one down by 0.4 eV (53%), and four up by 8 to 14%. Another learned potential led DFT to a barrier over 0.1 eV lower in 2 of 27 (by 4 to 5%), and to such a deeper minimum in 1 of 28 (by 7% of its binding). Cells about twice as large moved 10 barriers by 0.05 eV on average (1.5% of their mean, but 45% of the smallest), and their binding energies by up to 7%, though the cases that depend most on the k-mesh weren't among them. In 4 cases VASP, on the same structures, differed by up to 0.02 eV in the barrier (at most 8%) and up to 0.13 eV in the binding energy (29% of that one).", "definitions": "A minimum counts if the guest has pulled none of the sheet's atoms from its place, or else only where no other was found. A landing is the lowest such one that an atom dropped from that side relaxed into, which can lie within the sheet, or at which the proposed paths stopped at over 0.5 Å from the middle on that side, if the way from there has the same top. A barrier is the path's top over that landing, so it leaves out the energy to get away again afterwards. The binding energy is the free atom's and the empty sheet's, less that of the deepest minimum that counts, which needn't lie on the path. A height is over the sheet's middle plane, as that lies about the atom. The solid metal is bcc Li.", "empty_sheet": {"cell": "C72", "unstrained_lattice_constant_A": 2.455, "faces_are_alike": true, "widest_straight_channel_radius_to_the_nuclei_A": 1.5, "buckling_A": 0.0, "cell_moment_muB": {"r²SCAN+rVV10": 0.0, "HSE06+rVV10": 0.0, "rev-vdW-DF2": 0.0, "RPBE": 0.0}, "work_function_of_the_upper_face_eV": 4.75}, "free_atom_moment_muB": {"r²SCAN+rVV10": 1.0, "HSE06+rVV10": 1.0, "rev-vdW-DF2": 1.0, "RPBE": 1.0}, "energies": {"barrier_from_above_eV": {"r²SCAN+rVV10": 5.07, "HSE06+rVV10": 5.06, "rev-vdW-DF2": 5.04, "RPBE": 5.16}, "binding_energy_eV": {"r²SCAN+rVV10": 1.93, "HSE06+rVV10": 1.86, "rev-vdW-DF2": 1.83, "RPBE": 1.57}, "top_over_the_free_atom_eV": {"r²SCAN+rVV10": 3.14, "HSE06+rVV10": 3.2, "rev-vdW-DF2": 3.21, "RPBE": 3.6}, "deepest_minimum_over_the_solid_metal_eV": {"r²SCAN+rVV10": -0.31}, "top_over_the_solid_metal_eV": {"r²SCAN+rVV10": 4.76}}, "agreement": {"barrier_from_above": "The 4 functionals span 0.12 eV (2% of r²SCAN+rVV10's value), and agree on the sign.", "binding_energy": "The 4 functionals span 0.36 eV (19% of r²SCAN+rVV10's value), and agree on the sign.", "top_over_the_free_atom": "The 4 functionals span 0.46 eV (15% of r²SCAN+rVV10's value), and agree on the sign."}, "rates": {"about": "log₁₀ of the passages a second of an atom at the upper landing, by Arrhenius's law with an assumed, and not calculated, attempt frequency of 10¹³ per second. It leaves out getting away on the far side, and the atom's leaving by easier ways.", "at_100_C": {"r²SCAN+rVV10": -55.5, "HSE06+rVV10": -55.3, "rev-vdW-DF2": -55.1, "RPBE": -56.7, "spread_in_decades": 1.6}, "at_400_C": {"r²SCAN+rVV10": -25.0, "HSE06+rVV10": -24.9, "rev-vdW-DF2": -24.7, "RPBE": -25.6, "spread_in_decades": 0.9}}, "landing_from_above": {"height_A": 1.7, "nearest_neighbours_A": {"C": [2.28, 2.28, 2.28, 2.28, 2.28, 2.28]}, "guest_hirshfeld_moment_muB": 0.0, "guest_bader_charge_e": 0.92, "largest_move_of_a_sheet_atom_A": 0.02, "cell_moment_muB": {"r²SCAN+rVV10": 0.0, "HSE06+rVV10": 0.74, "rev-vdW-DF2": 0.0, "RPBE": 0.0}, "about_the_moments": "On so coarse a k-mesh a hybrid can give a sheet with little or no gap a false moment.", "work_function_of_the_upper_face_eV": 3.57}, "top_of_the_path": {"height_A": 0.0, "nearest_neighbours_A": {"C": [1.65, 1.65, 1.65, 1.65, 1.65, 1.65]}, "guest_hirshfeld_moment_muB": 0.0, "guest_bader_charge_e": 0.81, "largest_move_of_a_sheet_atom_A": 0.14, "cell_moment_muB": {"r²SCAN+rVV10": 0.0, "HSE06+rVV10": 0.81, "rev-vdW-DF2": 0.0, "RPBE": 0.0}, "about_the_moments": "On so coarse a k-mesh a hybrid can give a sheet with little or no gap a false moment.", "work_function_of_the_upper_face_eV": 4.14, "energy_of_bending_the_sheet_alone_eV": 1.6}, "path": {"about": "From above to below, in r²SCAN+rVV10, without the finer mesh. Energies count from the landing from above, and the images' include the smearing's entropy.", "steps": [{"minimum_eV": 0.0, "height_A": 1.7, "nearest_neighbours_A": {"C": [2.28, 2.28, 2.28, 2.28, 2.28, 2.28]}}, {"hop": "climbed", "top_eV": 5.06, "images_height_A": [1.7, 0.96, 0.0, -0.63, -1.24, -1.7], "images_eV": [0.0, 1.55, 5.06, 3.15, 0.57, 0.0], "images_cell_moment_muB": [0, 0, 0, 0, 0, 0]}, {"minimum_eV": 0.0, "height_A": -1.7, "nearest_neighbours_A": {"C": [2.28, 2.28, 2.28, 2.28, 2.28, 2.28]}}]}, "structures": {"about": "Cartesian positions in Å, from r²SCAN+rVV10, of the guest and of 24 of the sheet's atoms about its way.", "cell": [[15.612, 0.0, 0.0], [-7.806, 13.521, 0.0], [0.0, 0.0, 14.0]], "empty": ["C 0.00 1.50 0.00", "C 1.30 0.75 0.00", "C -1.30 3.76 0.00", "C 0.00 3.00 0.00", "C 2.60 -3.00 0.00", "C 1.30 -0.75 0.00", "C 2.60 -1.50 0.00", "C 2.60 1.50 0.00", "C 3.90 0.75 0.00", "C 1.30 3.76 0.00", "C 2.60 3.00 0.00", "C 3.90 -0.75 0.00", "C -3.90 0.75 0.00", "C -2.60 -3.00 0.00", "C -1.30 -3.76 0.00", "C -3.90 -0.75 0.00", "C -2.60 -1.50 0.00", "C -2.60 1.50 0.00", "C -1.30 0.75 0.00", "C -2.60 3.00 0.00", "C 0.00 -3.00 0.00", "C 1.30 -3.76 0.00", "C -1.30 -0.75 0.00", "C 0.00 -1.50 0.00"], "landing_from_above": ["Li 0.00 0.00 1.69", "C 0.00 1.51 -0.01", "C 1.31 0.76 -0.01", "C -1.30 3.76 0.00", "C 0.00 3.02 0.00", "C 2.61 -3.01 0.00", "C 1.31 -0.76 -0.01", "C 2.61 -1.51 0.00", "C 2.61 1.51 0.00", "C 3.91 0.75 0.00", "C 1.30 3.76 0.00", "C 2.61 3.01 0.00", "C 3.91 -0.75 0.00", "C -3.91 0.75 0.00", "C -2.61 -3.01 0.00", "C -1.30 -3.76 0.00", "C -3.91 -0.75 0.00", "C -2.61 -1.51 0.00", "C -2.61 1.51 0.00", "C -1.31 0.76 -0.01", "C -2.61 3.01 0.00", "C 0.00 -3.02 0.00", "C 1.30 -3.76 0.00", "C -1.31 -0.76 -0.01", "C 0.00 -1.51 -0.01"], "top_of_the_path": ["Li 0.00 0.00 0.00", "C 0.00 1.65 0.00", "C 1.43 0.82 0.00", "C -1.32 3.80 0.00", "C 0.00 3.08 0.00", "C 2.63 -3.04 0.00", "C 1.43 -0.82 0.00", "C 2.67 -1.54 0.00", "C 2.67 1.54 0.00", "C 3.95 0.75 0.00", "C 1.32 3.80 0.00", "C 2.63 3.04 0.00", "C 3.95 -0.75 0.00", "C -3.95 0.75 0.00", "C -2.63 -3.04 0.00", "C -1.32 -3.80 0.00", "C -3.95 -0.75 0.00", "C -2.67 -1.54 0.00", "C -2.67 1.54 0.00", "C -1.42 0.82 0.00", "C -2.63 3.04 0.00", "C 0.00 -3.08 0.00", "C 1.32 -3.80 0.00", "C -1.43 -0.82 0.00", "C 0.00 -1.65 0.00"]}, "run_times": ["relaxation with r²SCAN+rVV10 in our DFT code (2 atoms): 4 s on 8 vCPUs (AMD EPYC).", "starting structures, relaxed by the learned potential PET-MAD-S 1.6 (72 atoms): 51 s on 4 vCPUs (AMD EPYC).", "r²SCAN+rVV10 relaxations in our DFT code, with searches for lower electronic states, 6 runs (72 to 73 atoms): 77 to 571 s each on 16 vCPUs (AMD EPYC, Intel Xeon).", "a search for resting places and paths, by the learned potential PET-MAD-S 1.6 (73 atoms): 267 s on 8 vCPUs (AMD EPYC).", "r²SCAN+rVV10 climbing elastic band in our DFT code, with a search for lower electronic states at its top (73 atoms): 231 s on 16 vCPUs (AMD EPYC).", "single points in our DFT code, with searches for lower electronic states, by r²SCAN+rVV10, rev-vdW-DF2, RPBE, 4 runs (1 to 73 atoms): 26 to 492 s each on 16 vCPUs (AMD EPYC).", "HSE06+rVV10 single point in our DFT code, started from r²SCAN+rVV10's, with searches for lower electronic states, 2 runs (73 atoms): 38 to 46 s each on one H100.", "single points in our DFT code, with searches for lower electronic states, by r²SCAN+rVV10 (72 atoms): 152 s on 16 vCPUs (Intel Xeon).", "HSE06+rVV10 single point in our DFT code, started from r²SCAN+rVV10's, with searches for lower electronic states, 2 runs (1 to 72 atoms): 13 to 25 s each on one H200.", "r²SCAN+rVV10 relaxation of the solid metal in our DFT code (1 atoms): 7 s on 8 vCPUs (AMD EPYC)."]}